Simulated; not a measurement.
{"formula": "SrCaBr4", "space_group": "P2/m", "property": "band gap", "method": {"name": "HSE06, without phonons or spin–orbit coupling, but for the values that name the coupling", "program": "dft"}, "values": {"band_gap_eV": 5.56, "gap_type": "direct", "valence_top_at": "Γ", "conduction_bottom_at": "Γ", "least_direct_gap_eV": 5.56, "band_gap_with_spin_orbit_eV": 5.48}, "structure": {"cell": {"a": 6.597, "b": 4.405, "c": 7.657, "beta": 112.59}, "sites": [["Sr", "1a", 0, 0, 0], ["Ca", "1f", 0, 0.5, 0.5], ["Br", "2m", 0.2518, 0, 0.7374], ["Br", "2n", 0.2533, 0.5, 0.265]], "relaxed_in": "r²SCAN+rVV10", "starting_structure": "a calculated one from the Alexandria database"}, "ground_state": {"method": "r²SCAN+rVV10", "program": "dft", "energy_above_hull_meV_per_atom": 35, "band_gap_eV": 4.9, "magnetic_order": "none"}, "notes_on_the_results": {"notes": ["The gap with spin–orbit coupling is HSE06's, less the 0.08 eV that the coupling takes from the gap in r²SCAN on this structure."], "on_the_method": {"known_error": "In our tests on ten ionic halides to which it gave 4 to 6 eV, HSE06 was 1.1 to 2.6 eV narrower than the measured band gap."}}, "run_times": {"this_property": ["HSE06 single point with band energies (6 atoms, 45 k-points, bands at 6 k-points): 17 s on 16 vCPUs (Intel Xeon).", "r²SCAN single point, 2 runs (6 atoms): 8 s (48 k-points) and 10 s (200 k-points) on 4 vCPUs (Intel Xeon).", "r²SCAN single point with band energies, 3 runs (6 atoms, 48 k-points): from 9 s (bands at 11 k-points) to 10 s (bands at 21 k-points) on 4 vCPUs (Intel Xeon), summing to 29 s.", "r²SCAN+SOC single point with band energies (6 atoms, 48 k-points, with a search for the band edges over many further k-points): 7 s on 16 vCPUs (Intel Xeon).", "Together these used 9.5 vCPU-minutes.", "Of these, the runs added for a study of the band edges with spin–orbit coupling (methods run: r²SCAN, r²SCAN+SOC) used 5.0 vCPU-minutes.", "A calculation may also rest on runs that weren't added for it."]}}